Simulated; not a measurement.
{"formula": "Ba2NiSn6", "space_group": "P-3m1", "property": "Bader charges", "method": {"name": "r²SCAN, with Bader's analysis of the density", "program": "our DFT code", "known_error": "In our tests on over 100 crystals, our DFT code's and VASP's mean charges of an element differed by 0.01 e in the median, and by about 0.3 e at most, in perchlorates, where our DFT code's match a calculation with all the electrons."}, "notes": ["A Bader charge is not an oxidation state: in a salt it's usually smaller, and in an alloy it also counts how the atoms share the space.", "Our own script averages the atoms' charges, and gives any maximum of the density on a bond between two like atoms of a non-metal or metalloid to those atoms.", "Electrons between the atoms, as in an electride, count as an atom's unless the density has a maximum there.", "The values leave out spin–orbit coupling.", "The remaining notes are on the crystal's structure and ground state.", "r²SCAN puts grey tin, the reference for Sn, about 0.1 eV per atom too far below white tin, the metal (against the real difference in Mehl et al., arXiv:2010.07168). So a metal's formation energy can be about 0.1 eV too high for each Sn atom, as our fit to measured intermetallics also finds, with a wide scatter. That changes its energy above the hull only where elemental Sn is a competing phase."], "values": {"mean_charges_e": {"Ba": 1.24, "Ni": -0.54, "Sn": -0.32}, "mean_basin_volumes_Å3": {"Ba": 28.5, "Ni": 16.0, "Sn": 31.7}}, "structure": {"cell": {"a": 7.184, "c": 5.889}, "sites": [["Ba", "2d", "1/3", "2/3", 0.193], ["Ni", "1a", 0, 0, 0], ["Sn", "6i", 0.1524, 0.8476, 0.7014]], "relaxed_in": "r²SCAN", "starting_structure": "a calculated one from the Alexandria database"}, "ground_state": {"method": "r²SCAN", "program": "our DFT code", "energy_above_hull_meV_per_atom": 40, "magnetic_order": "none"}, "run_times": {"this_property": ["Our DFT code, r²SCAN single point with Bader charges (9 atoms, 432 k-points): 30 s on 4 vCPUs (AMD EPYC)."]}}